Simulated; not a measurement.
{"film": "amorphous In–Ga–Zn oxide (In:Ga:Zn = 2:3:1)", "defect": "an oxygen vacancy", "series": "Oxygen vacancies in amorphous In–Ga–Zn oxide (In:Ga:Zn = 2:3:1), from site to site", "method": "Plane-wave PAW DFT in our DFT code, at the one k-point (¼, ¼, ¼) and at the film's own fixed lattice. r²SCAN found the structures, with the middle of a smooth cutoff at 330 eV in the searches and then at 540 eV. HSE06, DD-PBE0 and HISS are single points at those structures, at 510 eV. DD-PBE0 has 1/ε∞ = 0.282 of exact exchange, by the film's calculated ε∞, and HISS is a double range-separated hybrid. An even number of electrons was relaxed without spin, and then tested for a lower magnetic state in r²SCAN, but in the hybrids only at saddles with a narrow gap. \"HSE06, relaxed\" is no single point, but has each structure converged again in HSE06. At each charge DFT relaxed starting structures about the site, and for a full shell that stayed there a learned potential proposed more. The lowest form at the site was taken, which needn't be the lowest in the cell. Where hops were searched, it then settled, step by step, into any lower minimum that it reaches with its electrons kept, either over less than 0.2 eV or, if that minimum is no hop away, by a way no higher than its lowest hop. Values are for the settled form unless they say otherwise. A vacancy lies at that O site of the perfect film which is left over when all O are matched to those by the least movement, so it can move while trapped electrons stay on some of the same metals. An ionised one often settles at another site, and its main level then includes that move. Annealing, which wasn't done, would let an ionised one find lower sites and the glass close up further about it, and so raise its levels. A formation energy has the Fermi level at the conduction edge, counts O from ½O₂ and H from ½H₂ at rest, and has Kumagai and Oba's correction for a charge's images. A level (q/q′) is the Fermi level at which those charges tie. Levels are counted from the same method's conduction edge in the perfect cell, with its atoms at rest, so a negative one is in the gap and a positive one in the band. That edge is at Γ, from a 2×2×2 mesh. Electrons that spread over more than a quarter of the atoms are the band's, and give no value. Atoms' shares and charges, lengths and harmonic wavenumbers are r²SCAN's. A free energy adds the ideal gas and three modes for each atom that comes or goes, and no other change in the film's vibrations or edges. To see whether the glass itself had relaxed, each full shell's form was undone, with any missing O put back in the best of up to 25 holes. A form one hop away wasn't, and may include such a gain. It's the end of one of the lowest few hops, and others may end lower. In, Ga and Zn count as bonded to O within 2.65, 2.35 and 2.5 Å, and to H within 2.45, 2.2 and 2.25. A bond to O is broken or made if it passes that by 0.15 Å on both sides. Coordinates are in Å from the O, the vacant site, the H or the middle of two H.", "film's_making": "The film is modelled by 8 cubic, periodic and stoichiometric cells of 174 atoms, with no surface and no hydrogen of their own. A learned potential cooled each from a melt, at 10 K/ps from 1,900 to 700 K, at no pressure. r²SCAN relaxed the cells to zero pressure, though a cube keeps a shear stress of about 1 GPa, and aged them: it put a vacancy (neutral, and +2) or a proton at each O, or a hydride beside each metal atom, relaxed, undid that and relaxed again, and kept any form that was over 0.04 eV lower with no O–O or metal–metal bond. A wider search can still find lower ones. A sputtered or ALD film isn't made so, and its structure may differ.", "known_errors": "At 34 sites r²SCAN's search was repeated with twice the effort and another seed. Of their 60 forms, 49 kept their energy within 0.05 eV. Seven came out lower, by up to 0.4 eV (about 30% of r²SCAN's gap), and four higher, by up to 0.75. Forms in five compositions were relaxed again in cells eight times as large, in r²SCAN at the lower cutoff and with no new search. Some bare vacancies then gave their electrons to the band, and fell by 0.4 to 1.5 eV (30% of r²SCAN's gap or more), so the small cell can hold forms that a film wouldn't. They were all three neutral ones whose filled level lay within 0.3 eV of the conduction edge, three of 13 from there to 0.7, and seven of nine at +1 within 0.6, but none of 13 deeper forms. With electrons kept at the defect, 39 levels moved by 0.05 eV (root mean square; 4% of that gap), and 81 formation energies by 0.06, but 20 others, in which more than five atoms move over 0.5 Å, by 0.18 (15%). At the same structures, 16 r²SCAN levels differed in VASP by 0.04 eV, and 40 formation energies by 0.07 (root mean squares; 3 and 5% of the gap). From each method's conduction edge, 29 levels lay on average 0.57 eV higher in r²SCAN than in the RPA with G₀W₀'s edge, and 0.40 higher in HSE06 (19 and 14% of G₀W₀'s gap). DD-PBE0's and HISS's differed from the RPA's by 2 and 5% of it (root mean squares), though their gaps are 17% wider. Where the ionised vacancy barely stays at its site, how far it settles depends on the search. ", "lab_check": "We found no measured thermodynamic level or formation energy of this defect in an amorphous film, so those and their trends with composition are unchecked. In crystalline ZnO, each method makes the vacancy deep, with no stable +1 charge, as is observed. Its filled level's depth there was 32% (1.0 eV) less than its absorption peak's energy in HSE06, which misses our bar of 0.8 eV, and 9 to 11% less in DD-PBE0 and HISS. With no bar set, 53 neutral vacancies' filled levels in amorphous InGaZnO₄ were compared with the mean optical depths of states in two sorts of transistor, which were put down to vacancies only by comparison with DFT. On average HSE06's were 17 and 31% too shallow, DD-PBE0's 36 and 13% too deep, and HISS's within 15%. HSE06's gap of amorphous InGaZnO₄ is 21% under measured ones, and DD-PBE0's and HISS's are 8 to 9% over.", "cell": {"atoms": "In24 Ga36 Zn12 O102", "side_Å": 12.95, "film's_density_g/cm³": 5.81}, "site": "cell 5, site 122 (InGa2), an O that was chosen at random, apart from its cell's others", "that_O_in_the_perfect_film": {"its_metals_(and_how_many_O_each_has)": "Ga at 1.86 Å (4 O), Ga at 1.87 Å (4 O), In at 2.30 Å (6 O)", "Bader_charge_e": -1.32, "electron's_potential_energy_over_the_mean_at_O_eV": -0.19, "atoms_within_3.5_Å_xyz": "O 0.00 0.00 0.00; Ga 1.50 -0.32 -1.06; Ga 0.73 0.10 1.72; In -2.28 0.18 -0.25; O -0.18 -1.22 2.65; O 2.30 1.79 -0.32; O 1.29 -2.21 -1.43; O -2.13 0.96 1.83; O 2.49 -0.37 1.59; O 0.67 1.87 2.33; O -1.90 2.35 -0.50; O 1.51 0.54 -2.69; O -2.59 -1.66 0.85; In -1.08 2.76 1.39"}, "cell's_gap_eV": {"r²SCAN": 1.56, "HSE06": 2.67, "DD-PBE0": 3.69, "HISS": 3.62, "HSE06, relaxed": 2.74}, "calculated_static_permittivity_in_the_correction": 12.9, "charges": [{"charge": "+2", "starting_structures": "28, of which 7 went to another place or bonding", "has_settled_at_another_O_site": {"its_metals_(and_how_many_O_each_has)": "In at 2.10 Å (5 O), In at 2.10 Å (5 O), In at 2.22 Å (6 O), In at 2.24 Å (6 O)", "Bader_charge_e": -1.28, "electron's_potential_energy_over_the_mean_at_O_eV": -0.37}, "from_the_chosen_site_Å": 3.07, "film's_change": {"furthest_move": "O by 2.04 Å", "move_over_0.5_Å": "5 O, 2 Ga, 1 In and 1 Zn", "bonds_broken": "6 In–O, 2 Ga–O and 1 Zn–O", "bonds_made": "3 Ga–O and 1 Zn–O"}, "atoms_within_3.5_Å_xyz": "O -0.49 1.14 -1.39; In 1.39 0.25 -1.36; O 1.48 -1.40 -0.05; In 0.89 0.44 2.02; O -0.40 -1.09 2.02; In -2.17 0.88 -0.12; In -0.43 -2.30 0.26; O 2.03 1.47 0.61; O -2.31 -1.26 -0.30; O -2.64 0.79 2.06; O 1.00 -0.68 -3.27", "formation_energy_eV": {"r²SCAN": 3.29, "HSE06": 3.49, "DD-PBE0": 4.41, "HISS": 4.61, "HSE06, relaxed": 3.54}, "of_which_the_images'_correction_in_r²SCAN_eV": 0.34, "a_lower_form_one_hop_away": {"hop": "the vacancy moves", "barrier_in_r²SCAN_eV": 0.6, "formation_energy_eV": {"r²SCAN": 3.1, "HSE06": 3.27, "DD-PBE0": 4.17, "HISS": 4.37, "HSE06, relaxed": 3.32}}, "formation_energy_at_the_chosen_site,_before_it_settles_eV": {"r²SCAN": 3.84, "HSE06": 4.03, "DD-PBE0": 4.93, "HISS": 5.08, "HSE06, relaxed": 4.09}}, {"charge": "+1", "starting_structures": "5, of which 2 gave electrons to the conduction band", "trapped_electrons": {"of_the_highest_filled_level": "Ga with 4 O has 28% (and gains 0.42 e), In with 5 O has 6% (and gains 0.11 e)", "closest_of_those_metals": "Ga–In at 4.27 Å, against 3.89 in the perfect film"}, "film's_change": {"furthest_move": "Ga by 0.89 Å", "move_over_0.5_Å": "1 Ga", "bonds_made": "1 Ga–O"}, "trapped_electrons'_Kohn–Sham_level_eV": {"r²SCAN": -0.28, "HSE06": -0.62, "DD-PBE0": -1.44, "HISS": -1.01, "HSE06, relaxed": -0.82}, "formation_energy_eV": {"r²SCAN": 4.58, "HSE06": 4.68, "DD-PBE0": 5.17, "HISS": 5.44, "HSE06, relaxed": 4.7}, "of_which_the_images'_correction_in_r²SCAN_eV": 0.12}, {"charge": "0", "starting_structures": "28, of which 4 gave electrons to the conduction band", "trapped_electrons": {"of_the_highest_filled_level": "Ga with 3 O has 17% (and gains 0.64 e), Ga with 3 O has 16% (and gains 0.60 e)", "closest_of_those_metals": "Ga–Ga at 2.44 Å, against 2.92 in the perfect film"}, "film's_change": {"furthest_move": "O by 0.42 Å", "bonds_broken": "1 Ga–O"}, "atoms_within_3.5_Å_xyz": "Ga 0.94 0.08 1.40; Ga 1.43 -0.41 -0.93; In -2.60 0.19 -0.22; O -0.04 -1.14 2.48; O 0.70 1.81 2.24; O -2.16 0.97 1.80; O 1.45 0.51 -2.55; O 1.26 -2.28 -1.46; O -1.90 2.27 -0.52; O -2.42 -1.63 0.87; O 2.43 1.90 -0.27; In -1.05 2.72 1.37; O 2.72 -0.22 1.78; Zn -1.94 -0.89 2.73; Ga 0.18 -2.86 2.00", "trapped_electrons'_Kohn–Sham_level_eV": {"r²SCAN": -1.31, "HSE06": -2.06, "DD-PBE0": -3.0, "HISS": -2.77, "HSE06, relaxed": -2.06}, "formation_energy_eV": {"r²SCAN": 4.06, "HSE06": 3.84, "DD-PBE0": 3.89, "HISS": 4.12, "HSE06, relaxed": 3.84}, "a_lower_form_one_hop_away": {"hop": "the vacancy moves", "barrier_in_r²SCAN_eV": 1.03, "formation_energy_eV": {"r²SCAN": 3.77, "HSE06": 3.51, "DD-PBE0": 3.6, "HISS": 4.0, "HSE06, relaxed": 3.51}}}], "level_(+2/0)_from_the_conduction_edge_eV": {"r²SCAN": 0.38, "HSE06": 0.18, "DD-PBE0": -0.26, "HISS": -0.24, "HSE06, relaxed": 0.15}, "that_level_with_the_lower_forms_one_hop_away_eV": {"r²SCAN": 0.34, "HSE06": 0.12, "DD-PBE0": -0.29, "HISS": -0.18, "HSE06, relaxed": 0.09}, "stable_charge_at_the_conduction_edge,_before_any_hop": {"r²SCAN": "+2", "HSE06": "+2", "DD-PBE0": "0", "HISS": "0", "HSE06, relaxed": "+2"}, "those_methods_agree_on_it": false, "levels_with_every_charge_at_the_chosen_site_eV": {"(+2/0)": {"r²SCAN": 0.11, "HSE06": -0.09, "DD-PBE0": -0.52, "HISS": -0.48, "HSE06, relaxed": -0.12}, "(+2/+1)": {"r²SCAN": 0.75, "HSE06": 0.65, "DD-PBE0": 0.24, "HISS": 0.36, "HSE06, relaxed": 0.62}, "(+1/0)": {"r²SCAN": -0.53, "HSE06": -0.83, "DD-PBE0": -1.28, "HISS": -1.32, "HSE06, relaxed": -0.86}}, "correlation_energy_U_there,_the_second_electron's_level_less_the_first's_eV": {"r²SCAN": -1.27, "HSE06": -1.48, "DD-PBE0": -1.52, "HISS": -1.67, "HSE06, relaxed": -1.48}, "repeats": [{"method": "Exact exchange with RPA correlation in our DFT code, on r²SCAN's orbitals, with a screening cutoff of 200 eV and at the same k-point and structures. The program warns of so coarse a mesh, but in one InGaZnO₄ cell a 2×2×2 one moved a level and two barriers by under 0.01 eV (about 1% of a barrier). The gap and the edge are G₀W₀'s, on r²SCAN, with a 2×2×2 mesh and a screening cutoff of 100 eV, and the images' correction is r²SCAN's.", "cell's_gap_eV": 3.15, "level_(+2/0)_from_the_conduction_edge_eV": -0.21}], "notes": ["At charge +2, the film doesn't go back once the defect is undone, but in r²SCAN stays 0.49 eV over where it began.", "At charge +1, in r²SCAN, the highest filled level lies over the conduction edge or within 0.6 eV of it, so in a larger cell the band may take its electrons."], "note_on_the_runs": "A run of rough relaxations has up to four, with the time of all and the steps of the longest.", "run_times": ["rough r²SCAN relaxations of a search, in our DFT code, 38 runs (173 to 174 atoms): 76 to 1,969 s each on 4 vCPUs (AMD EPYC, Intel Xeon).", "relaxations with a learned potential, and not DFT, 2 runs (173 atoms): 5 s each on one shared H100.", "r²SCAN relaxation and single point, in our DFT code, 6 runs (173 to 174 atoms): 188 to 900 s each on 8 vCPUs (AMD EPYC, Intel Xeon).", "single points in HSE06, DD-PBE0, HISS, with the search for lower states, in our DFT code, 4 runs (173 atoms): 43 to 98 s each on one H100.", "HSE06 relaxation and single point, in our DFT code, 4 runs (173 atoms): 22 to 59 s each on one H100.", "the molecule O₂ in each method, in our DFT code (2 atoms): 42 s on one H200.", "r²SCAN force constants by finite differences, in our DFT code (174 atoms): 429 s on 8 vCPUs (AMD EPYC).", "single point with r²SCAN, then GW, in our DFT code (174 atoms): 40 s on one H100.", "single point with r²SCAN, then the RPA, in our DFT code, 2 runs (173 atoms): 94 to 99 s each on one H100.", "single points in HSE06, DD-PBE0, HISS, with the search for lower states, in our DFT code (174 atoms): 2,368 s on 16 vCPUs (Intel Xeon).", "HSE06 relaxation and single point, in our DFT code (174 atoms): 868 s on 16 vCPUs (Intel Xeon).", "single points in r²SCAN, HSE06, DD-PBE0, HISS, with the search for lower states, in our DFT code (174 atoms): 2,927 s on 32 vCPUs (AMD EPYC).", "single points in HSE06, with the search for lower states, in our DFT code (174 atoms): 46 s on one H100."]}